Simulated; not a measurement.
{"step": "SiClN(CH3)2* → N(CH3)2* + SiCl*", "face": "NiSi₂(111)", "about": "Part of a network of reactions for the thermal atomic layer deposition of NiSi2 on itself. The slab was cut from the crystal at rev-vdW-DF2's lattice (a = 5.437 Å), and is 10.9 Å thick, with its lowest 50% of atoms held and Si outermost. In rev-vdW-DF2 it had the lowest surface energy of 18 endings of 9 low-index faces that aren't polar, each in its smallest cell, at chemical potentials midway between those of the film's equilibria with its two neighbouring solids. In rev-vdW-DF2's tests of this slab with Cl, CO and an adatom, a finer k-mesh than the energies' moved an energy of adsorption by up to 0.02 eV (2.5%), a wider cell (where the site was the same) by 0.009 eV (1.1%), and more held layers by 0.01 eV (1.2%), where the percentages are of those energies' mean size.", "method": "Plane-wave PAW DFT in our DFT code. rev-vdW-DF2 made the structures and vibrations, from starts that learned potentials proposed, and r²SCAN+rVV10, optB88-vdW and RPBE are single points on those structures. optB88-vdW is close kin to rev-vdW-DF2, so their agreement shows little, and RPBE has no dispersion, so it binds large fragments too weakly. A star marks what is adsorbed. Each fragment is alone in its cell on a clean face, where a film that grows is crowded and rough. Energies are electronic, with no zero-point energy unless they say so. The slab is Ni36Si72, with its lowest 54 atoms held, in a cell of 1.15 nm² by 27.5 Å, with a dipole correction. Its k-mesh is 2×2 shifted for structures and 3×3 shifted for energies, which are extrapolated from a Gaussian smearing of 0.2 eV. Each energy had a search for lower electronic states. rev-vdW-DF2's also tested for a magnet, and the other methods have spin only where it found one. Wavenumbers are with the slab held still, so by the reduced mass the stretch of a bond to one of its atoms is too low, by up to about half where that atom is much the lighter. Reactants and products are each at their lowest found, and apart, from runs that aren't among those timed here. Atoms count as bonded within 1.22 times the sum of their covalent radii plus 0.1 Å, and hollows of different stacking aren't told apart.", "search": "The learned potential PET-MAD began 18 scans and 40 guesses with the bonds half made, and refined the lowest, which it also tried at 24 other places. Another learned potential climbed from 32 copies of the lowest tops. DFT tried 2 of the lowest paths, and a lower one may exist. Moves between sites and conformers are taken to be faster than the step. One calculator jumped between all these structures, which is the likely cause of any warning on its trajectory's energy.", "known_errors": ["Against 15 barriers of small molecules on Ru, Rh, Ir and NiAl, derived from measurements (three are those of functionals that match molecular beams, one of them RPBE), the mean absolute error was 0.41 eV (46% of the mean size) in rev-vdW-DF2, 0.50 (55%) in r²SCAN+rVV10, 0.35 (39%) in optB88-vdW and 0.16 (18%) in RPBE. On average rev-vdW-DF2 put the 7 from the gas 0.56 eV (77%) too low, the 5 splittings on the surface 0.29 eV (31%) too low and the 3 recombinations 0.28 eV (22%) too high. In rev-vdW-DF2, 29 differences between them of over 0.2 eV (0.87 on average) were 58% off, and 86% had the right sign. So rev-vdW-DF2 missed our pass mark (0.2 eV and 25%, with differences under 50% off and 85% right in sign). RPBE met it. Trends between faces are barely tested. No measured case had a halogen, a precursor or a large ligand, or was on Mo or a silicide.", "A random 162 steps were searched again on PET-MAD alone, about three times as hard and from another seed. In rev-vdW-DF2 its top was over 0.1 eV lower (about 14% of a typical barrier) in 24, and that much higher in 11. Only 10 of the lower ones were converged saddles that lead to the products, and those were at most 0.5 eV lower.", "As a test of the program alone, VASP made r²SCAN+rVV10 single points on the same structures for 1099 steps of smaller fragments without spin. Its barriers differed from our DFT code's by a mean 0.004 eV (0.6% of their mean size), and by at most 0.03."], "outcome": "The top is a saddle that was converged on DFT's forces, with a negative curvature along its mode. DFT relaxations from its two sides gave the structures before and after it. Those could stop at 0.05 eV/Å, so either may be a shelf and no true minimum.", "top_above_the_reactants_eV": {"rev-vdW-DF2": 0.41, "r²SCAN+rVV10": 0.53, "optB88-vdW": 0.38, "RPBE": 0.26, "range": "0.27 eV, 68% of their mean size (0.15 eV without RPBE)"}, "reaction_energy_eV": {"rev-vdW-DF2": 0.27, "r²SCAN+rVV10": 0.35, "optB88-vdW": 0.23, "RPBE": 0.07, "range": "0.28 eV, 122% of their mean size (0.12 eV without RPBE)", "signs": "agree"}, "rates": {"about": "By transition-state theory, at kT/h over the highest in free energy of the top and the two sides, with no tunnelling, diffusion or count of equivalent paths. Where two fragments meet, a constant is per site, and is to be multiplied by both coverages. The adsorbate's atoms vibrate harmonically on a rigid slab, with imaginary modes and those under 50 cm⁻¹ raised to that, which understates the entropy of what is loosely bound.", "°C": [200, 300, 400], "forward": {"rev-vdW-DF2_zero_point_change_to_the_top_eV": -0.06, "rev-vdW-DF2_prefactor_over_the_top_at_300_°C_per_s": "3.8e+13", "log10_rate_constant_per_s": {"rev-vdW-DF2": [9.8, 10.5, 11.0], "r²SCAN+rVV10": [8.5, 9.4, 10.1], "optB88-vdW": [10.1, 10.7, 11.2], "RPBE": [11.4, 11.8, 12.1], "range": [2.9, 2.4, 2.0], "range_without_RPBE": [1.6, 1.3, 1.1]}}, "backward": {"rev-vdW-DF2_zero_point_change_to_the_top_eV": 0.0, "rev-vdW-DF2_prefactor_over_the_top_at_300_°C_per_s": "1.1e+12", "log10_rate_constant_per_s": {"rev-vdW-DF2": [10.6, 10.8, 11.0], "r²SCAN+rVV10": [10.1, 10.5, 10.7], "optB88-vdW": [10.4, 10.7, 10.9], "RPBE": [10.1, 10.4, 10.7], "range": [0.5, 0.4, 0.3], "range_without_RPBE": [0.5, 0.3, 0.3]}}}, "in_rev-vdW-DF2": {"apart": {"SiClN(CH3)2*": "N to 1 Si; Si to 1 Ni and 2 Si", "N(CH3)2*": "N to 1 Si", "SiCl*": "Si to 1 Ni and 2 Si"}, "along_the_path": {"before": {"eV_against_the_top_on_the_structures_mesh": -0.32, "parting_N5–Si10_Å": 1.95, "bonded": "N to 1 Si; Si to 2 Si"}, "top": {"eV_against_the_top_on_the_structures_mesh": 0.0, "parting_N5–Si10_Å": 2.74, "bonded": "N to 1 Si; Si to 1 Ni and 2 Si"}, "after": {"eV_against_the_top_on_the_structures_mesh": -0.18, "parting_N5–Si10_Å": 3.78, "bonded": "N to 1 Si; Si to 1 Ni and 2 Si"}}, "at_the_top": {"bonds_to_the_slab_Å": {"N5–Si(s)": [1.8], "Si10–Si(s)": [2.38, 2.38], "Si10–Ni(s)": [2.7]}, "own_bonds_Å": {"C1–N5": 1.47, "N5–C6": 1.47, "Si10–Cl11": 2.1}, "bader_charge_e": -0.65, "bader_charges_e": {"C1": 0.31, "N5": -1.36, "C6": 0.31, "Si10": 0.74, "Cl11": -0.73}, "work_function_eV": {"clean": 4.74, "with_it": 4.46}, "d_band_centre_of_the_bonded_atoms_when_clean_eV": -2.67, "largest_move_of_a_slab_atom_Å": 0.11, "wavenumbers_cm-1": "90i 59 61 72 112 120 156 183 198 267 275 299 303 496 514 904 1023 1068 1114 1122 1208 1380 1404 1419 1430 1433 1450 2887 2890 2961 2964 3002 3003", "structure_Å": "C1 0.00 0.00 2.63; H2 1.00 0.46 2.78; H3 -0.45 -0.19 3.62; H4 0.13 -0.96 2.11; N5 -0.89 0.88 1.86; C6 -1.21 2.09 2.63; H7 -1.60 1.79 3.62; H8 -1.98 2.67 2.11; H9 -0.32 2.73 2.78; Si10 -3.25 -0.48 1.53; Cl11 -4.03 -0.94 3.43; Si(s) -0.61 1.04 0.09; Ni(s) -4.43 -1.17 -0.79; Si(s) -2.45 -2.19 0.08; Si(s) -4.33 1.07 0.08"}}, "run_times": ["a search for a fragment's poses with the learned potential PET-MAD (119 atoms): 1,045 s on 16 vCPUs (AMD EPYC).", "a search for a step's saddles with the learned potential PET-MAD (119 atoms): 1,074 s on 16 vCPUs (AMD EPYC).", "rev-vdW-DF2 search for a saddle and its ends in our DFT code, with the learned potential PET-MAD choosing the steps (119 atoms): 1,693 s on 16 vCPUs (Intel Xeon).", "rev-vdW-DF2 relaxation of a slab in our DFT code (108 atoms): 33 s on 16 vCPUs (AMD EPYC).", "rev-vdW-DF2 single point on a slab in our DFT code, with a search for lower electronic states, 3 runs (108 to 119 atoms): 26 to 305 s each on 16 vCPUs (AMD EPYC).", "r²SCAN+rVV10 single point on a slab in our DFT code, with a search for lower electronic states, 2 runs (108 to 119 atoms): 128 to 448 s each on 16 vCPUs (AMD EPYC, Intel Xeon).", "optB88-vdW single point on a slab in our DFT code, with a search for lower electronic states, 2 runs (108 to 119 atoms): 47 to 54 s each on 16 vCPUs (AMD EPYC).", "RPBE single point on a slab in our DFT code, with a search for lower electronic states, 2 runs (108 to 119 atoms): 45 to 80 s each on 16 vCPUs (AMD EPYC, Intel Xeon).", "searches for saddles and their ends with a learned potential, and not DFT (119 atoms): 33 s on one shared H100.", "rev-vdW-DF2 force constants of an adsorbate by finite differences in our DFT code, 2 runs (119 atoms): 634 to 1,694 s each on 16 vCPUs (AMD EPYC, Intel Xeon)."]}